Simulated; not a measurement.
{"film": "amorphous In–Zn oxide (In:Zn = 1:1)", "defect": "one added O", "series": "Added O atoms in amorphous In–Zn oxide (In:Zn = 1:1), from site to site", "method": "Plane-wave PAW DFT in our DFT code, at the one k-point (¼, ¼, ¼) and at the film's own fixed lattice. r²SCAN found the structures, with the middle of a smooth cutoff at 330 eV in the searches and then at 540 eV. HSE06, DD-PBE0 and HISS are single points at those structures, at 510 eV. DD-PBE0 has 1/ε∞ = 0.248 of exact exchange, by the film's calculated ε∞, and HISS is a double range-separated hybrid. An even number of electrons was relaxed without spin, and then tested for a lower magnetic state in r²SCAN, but in the hybrids only at a peroxide's saddles with a narrow gap. \"HSE06, relaxed\" is no single point, but has each structure converged again in HSE06. At each charge DFT relaxed starting structures about the site. Where a first round of those gave a form of the wanted sort, with an even number of electrons, a learned potential proposed more. The lowest form of that sort was taken, which needn't be the lowest in the cell. Where hops were searched, it then settled, step by step, into any lower minimum that it reaches with its charge kept, either over less than 0.2 eV or, if that minimum is no hop away, by a way no higher than its lowest hop. The film wasn't annealed about it. At −2 the added O is an oxide ion like the rest, and is taken to be the one that is left over when all O are matched to the perfect film's sites by the least movement. At 0 two O are bonded, as a peroxide. The first starts lay within about 3.5 Å of the chosen O, and were followed wherever they relaxed to. The charge −1, which has one hole within 4.2 Å of the added O, was searched from their forms. A single hole counts as trapped if two atoms have at least 0.45 of its spin in r²SCAN, by Hirshfeld's moments. r²SCAN tends to spread a hole, and to distort the film too little about it. It may find none where a hybrid would, and the hybrids' single points may bind one too weakly. That, or a missed form, would make the correlation energy U too low. So a hole was also relaxed in HSE06 directly, with the metals pushed back from one O near the defect, and the spin set there. It began from r²SCAN's lowest minimum, or from the form with no hole, and r²SCAN's starts may include its result. In \"HSE06, relaxed\", levels and comparisons between sites take the lower of the two forms, unless that hole went over 4.2 Å away. Where it's over 0.1 eV the lower, those comparisons leave out the other methods' values that involve this charge, as a film's means always do. They leave out those values in every method where HSE06's hole didn't stay at the defect, and r²SCAN's lies over 0.2 eV above one that spread or went elsewhere. A formation energy has the Fermi level at the same method's conduction edge, counts O from ½O₂ at rest, and has Kumagai and Oba's correction for a charge's images. A level (q/q′) is the Fermi level at which those charges' lowest forms tie. Unless they say otherwise, levels are counted from the same method's conduction edge in the perfect cell, with its atoms at rest, so a positive one is in the band. The valence edge is that cell's highest filled level, and a level under it means that the holes would rather be in the band. Two charges' forms may lie at different places, and what is calculated from both then includes the energy of that move. The edges are from a 2×2×2 mesh through Γ. Electrons that spread over more than a quarter of the atoms are the band's, and give no value. Atoms' charges and spins, lengths and harmonic wavenumbers are r²SCAN's, the last with all but the defect's own atoms held. A free energy adds the ideal gases, those atoms' modes and an O₂'s spin states, less the chosen O's three modes for each O of the film that those atoms include or replace, and no other change in the film's vibrations or edges. To see whether the glass itself had relaxed, each of r²SCAN's forms was undone and relaxed, which can miss a gain. A form one hop away wasn't, and may include one. It's the end of a hop that was recorded, and others may end lower. In, Ga and Zn count as bonded to O, F or N within 2.65, 2.35 and 2.5 Å, and to Cl within 0.35 more. Two anions are bonded within 2.1 Å, or 2.3 with Cl. A metal's count of O leaves out an added O₂. Its bond to O is broken or made if it passes that length by 0.15 Å on both sides. Coordinates are in Å from the middle of the defect's anions, or from the O that has most of a lone hole, as are a form's distances to the chosen site and to other forms. The film's change leaves out any atom that is added or taken out, with its bonds.", "film's_making": "The film is modelled by 7 cubic, periodic and stoichiometric cells of 162 atoms, with no surface and no hydrogen of their own. A learned potential cooled each from a melt, at 10 K/ps from 1,900 to 700 K, at no pressure. 5 more of this film's cells were dropped for beginning to crystallise. r²SCAN relaxed the cells to zero pressure, though a cube keeps a shear stress of about 1 GPa, and aged them: it put a vacancy (neutral, and +2) or a proton at each O, or a hydride beside each metal atom, relaxed, undid that and relaxed again, and kept any form that was over 0.04 eV lower with no O–O or metal–metal bond. A wider search can still find lower ones. A sputtered or ALD film isn't made so, and its structure may differ.", "known_errors": "At 30 sites of ten such defects in three compositions, r²SCAN's search was repeated with up to twice the starts and other random shakes. Of their 55 forms, 51 kept their energy within 0.05 eV. The other four differed by 0.3 to 0.5 eV (20 to 35% of r²SCAN's mean gap), two each way, so a search can miss a lower form. In cells four times as large, relaxed again in r²SCAN at the lower cutoff and with no new search, 55 formation energies moved by 0.13 eV, and 39 levels by 0.12 (root mean squares; both about 9% of that gap). Those of charged added O, of two holes and of two trapped electrons moved by up to 0.5. At the same structures, 16 r²SCAN levels differed in VASP by 0.04 eV, and 47 formation energies by 0.08 (root mean squares; 3 and 6% of that gap). From each method's conduction edge, 27 two-electron levels of added O, and of N, F or Cl in an O's place, lay on average 0.60 eV higher in r²SCAN than in the RPA with G₀W₀'s edge, and 0.42 higher in HSE06 (20 and 14% of G₀W₀'s gap). DD-PBE0's and HISS's differed from the RPA's by 2 and 4% of it (root mean squares).", "lab_check": "No energy or level of this defect in an amorphous film was compared with a measurement, so those and their trends with composition are unchecked. We found no sound measured energy of a peroxide of In, Ga or Zn. In crystals, the enthalpies of making Li₂O₂, SrO₂ and BaO₂ from their metals' oxides and O₂ were compared with measured ones, at 298 K and with r²SCAN's harmonic modes. HSE06's were too high by 0.29 eV for each added O (a root mean square; 49% of their size), which misses our bar of 0.2 eV, DD-PBE0's by 49%, HISS's by 41% and r²SCAN's by 27%. HSE06's changes between metals were off by 17% of the measured changes, within our bar of 50%. HSE06's gap of amorphous InGaZnO₄ is 21% under measured ones, and DD-PBE0's and HISS's are 8 to 9% over.", "cell": {"atoms": "In36 Zn36 O90", "side_Å": 12.78, "film's_density_g/cm³": 6.32}, "site": "cell 6, site 82, an O that was chosen at random, apart from its cell's others", "cell's_gap_eV": {"r²SCAN": 0.87, "HSE06": 1.94, "DD-PBE0": 2.61, "HISS": 2.83, "HSE06, relaxed": 2.01}, "calculated_static_permittivity_in_the_correction": 14.6, "charges": [{"charge": "0", "starting_structures": "45", "it_is": "a peroxide ion", "bonds": ["O–O at 1.471 Å"], "its_anions": [{"atom": "O", "its_metals_(and_how_many_O_each_has)": "Zn at 2.04 Å (4 O), In at 2.19 Å (6 O), In at 2.21 Å (6 O)", "Bader_charge_e": -0.75}, {"atom": "O", "its_metals_(and_how_many_O_each_has)": "Zn at 2.16 Å (5 O), In at 2.23 Å (6 O)", "Bader_charge_e": -0.67}], "from_the_chosen_site_Å": 3.65, "film's_change": {"furthest_move": "O by 0.35 Å"}, "atoms_within_3.5_Å_xyz": "O 0.42 0.28 0.54; O -0.42 -0.28 -0.54; Zn -0.08 1.07 -2.20; In -0.44 2.27 0.81; Zn 0.18 -0.50 2.41; In -1.34 -2.17 0.19; In 2.47 0.88 -0.03; O 0.80 -2.75 -0.01; In 1.14 -2.07 -1.95; O 1.77 1.71 -1.85; O -0.74 2.77 -1.28; O -0.32 1.31 2.87; O -0.94 -2.06 2.22; O -0.05 -0.77 -3.11; O 2.81 -0.78 -1.51; O 1.78 2.49 1.32", "its_own_atoms'_wavenumbers_cm⁻¹": [903, 467, 411, 380, 280, 173], "formation_energy_eV": {"r²SCAN": 0.7, "HSE06": 0.88, "DD-PBE0": 0.87, "HISS": 0.78, "HSE06, relaxed": 0.87}, "to_add_for_a_free_energy_eV": {"against": "0.2 bar of O₂"}}, {"charge": "−1", "starting_structures": "8", "its_anions": [{"atom": "O", "its_metals_(and_how_many_O_each_has)": "Zn at 1.97 Å (4 O), Zn at 2.04 Å (5 O), In at 2.14 Å (6 O)", "Bader_charge_e": -0.88, "spin": 0.68}], "atoms_with_at_least_0.1_of_the_hole's_spin": [{"atom": "O", "its_metals_(and_how_many_O_each_has)": "Zn at 1.97 Å (4 O), Zn at 2.04 Å (5 O), In at 2.14 Å (6 O)", "Bader_charge_e": -0.88, "spin": 0.68, "is_the_defect's_own_atom": true}, {"atom": "O", "its_metals_(and_how_many_O_each_has)": "Zn at 1.99 Å (5 O), In at 2.09 Å (5 O), In at 2.12 Å (5 O)", "Bader_charge_e": -1.2, "spin": 0.12, "from_the_first_Å": 2.5, "is_the_defect's_own_atom": false}], "from_the_chosen_site_Å": 2.91, "film's_change": {"furthest_move": "Zn by 0.67 Å", "move_over_0.5_Å": "2 Zn", "bonds_broken": "2 Zn–O", "bonds_made": "1 Zn–O"}, "atoms_within_3.5_Å_xyz": "O 0.00 0.00 0.00; Zn 0.64 -0.75 1.70; Zn -1.54 -1.33 0.07; In 1.30 1.65 -0.42; O -2.46 0.43 -0.11; O 1.78 0.04 -1.88; O -0.39 -2.21 -1.55; O -1.13 -1.45 2.15; O 1.74 -2.14 0.85; O -0.27 2.38 -1.65; In -1.87 1.01 -2.03; O 0.38 2.75 1.18; Zn 0.49 -1.05 -2.86; O 3.02 0.91 0.75; In 3.16 -0.97 -0.32; O 1.33 0.44 3.02", "formation_energy_eV": {"r²SCAN": 0.12, "HSE06": 0.38, "DD-PBE0": 0.07, "HISS": -0.12, "HSE06, relaxed": 0.33}, "of_which_the_images'_correction_in_r²SCAN_eV": 0.11, "the_hole_as_it_relaxed_in_HSE06_directly,_with_that_method's_lengths_and_spins": {"its_anions": [{"atom": "O", "its_metals_(and_how_many_O_each_has)": "Zn at 1.99 Å (4 O), Zn at 2.06 Å (5 O), In at 2.14 Å (6 O)", "spin": 0.81}], "atoms_with_at_least_0.1_of_the_hole's_spin": [{"atom": "O", "its_metals_(and_how_many_O_each_has)": "Zn at 1.99 Å (4 O), Zn at 2.06 Å (5 O), In at 2.14 Å (6 O)", "spin": 0.81, "is_the_defect's_own_atom": true}], "from_the_chosen_site_Å": 2.9, "from_the_other_charges'_forms_Å": {"0": 4.4, "−2": 0.1}, "film's_change": {"furthest_move": "Zn by 0.62 Å", "move_over_0.5_Å": "1 Zn", "bonds_broken": "2 Zn–O", "bonds_made": "1 Zn–O"}, "formation_energy_eV": {"HSE06, relaxed": 0.33}}}, {"charge": "−2", "starting_structures": "39", "it_is": "an oxide ion", "its_anions": [{"atom": "O", "its_metals_(and_how_many_O_each_has)": "Zn at 1.89 Å (4 O), Zn at 1.93 Å (5 O), In at 2.03 Å (6 O)", "Bader_charge_e": -1.3}], "from_the_chosen_site_Å": 2.93, "film's_change": {"furthest_move": "Zn by 0.64 Å", "move_over_0.5_Å": "2 Zn", "bonds_broken": "2 Zn–O", "bonds_made": "1 Zn–O"}, "atoms_within_3.5_Å_xyz": "O 0.00 0.00 0.00; Zn 0.57 -0.71 1.66; Zn -1.54 -1.16 0.01; In 1.15 1.62 -0.46; O 1.74 0.10 -2.04; O -2.66 0.49 -0.18; O -0.46 -2.19 -1.65; O -1.21 -1.40 2.17; O 1.67 -2.16 0.83; O -0.37 2.43 -1.71; In -1.97 1.06 -2.05; O 0.35 2.85 1.13; Zn 0.40 -0.99 -2.91; In 3.00 -0.92 -0.37; O 2.95 0.94 0.71; O 1.25 0.50 2.99", "its_own_atoms'_wavenumbers_cm⁻¹": [653, 477, 241], "highest_filled_Kohn–Sham_level,_where_it's_over_the_valence_edge_and_lies_at_the_defect,_from_the_conduction_edge_eV": {"r²SCAN": -0.28, "HSE06": -1.28, "DD-PBE0": -1.96, "HISS": -2.18, "HSE06, relaxed": -1.36}, "formation_energy_eV": {"r²SCAN": -0.23, "HSE06": -0.29, "DD-PBE0": -0.9, "HISS": -1.18, "HSE06, relaxed": -0.37}, "of_which_the_images'_correction_in_r²SCAN_eV": 0.43, "to_add_for_a_free_energy_eV": {"against": "0.2 bar of O₂"}}], "between_the_charges'_forms_in_r²SCAN_Å": {"0 and −1": 4.4, "0 and −2": 4.5, "−1 and −2": 0.1}, "levels_from_the_conduction_edge_eV": {"(0/−2)": {"r²SCAN": -0.47, "HSE06": -0.58, "DD-PBE0": -0.88, "HISS": -0.98, "HSE06, relaxed": -0.62}, "(0/−1)": {"r²SCAN": -0.58, "HSE06": -0.5, "DD-PBE0": -0.8, "HISS": -0.9, "HSE06, relaxed": -0.54}, "(−1/−2)": {"r²SCAN": -0.36, "HSE06": -0.66, "DD-PBE0": -0.96, "HISS": -1.06, "HSE06, relaxed": -0.7}}, "those_levels_over_the_valence_edge_eV": {"(0/−2)": {"r²SCAN": 0.4, "HSE06": 1.36, "DD-PBE0": 1.73, "HISS": 1.86, "HSE06, relaxed": 1.39}, "(0/−1)": {"r²SCAN": 0.29, "HSE06": 1.44, "DD-PBE0": 1.81, "HISS": 1.94, "HSE06, relaxed": 1.47}, "(−1/−2)": {"r²SCAN": 0.52, "HSE06": 1.28, "DD-PBE0": 1.65, "HISS": 1.78, "HSE06, relaxed": 1.32}}, "correlation_energy_U,_the_second_electron's_level_less_the_first's_eV": {"r²SCAN": 0.22, "HSE06": -0.16, "DD-PBE0": -0.16, "HISS": -0.16, "HSE06, relaxed": -0.15}, "stablest_of_these_charges_at_the_conduction_edge,_before_any_hop": {"r²SCAN": "−2", "HSE06": "−2", "DD-PBE0": "−2", "HISS": "−2", "HSE06, relaxed": "−2"}, "those_methods_agree_on_it": true, "notes": ["At charge −2, in r²SCAN, the highest filled level lies over the conduction edge or within 0.3 eV of it, so in a larger cell the band may take its electrons."], "note_on_the_runs": "A run of rough relaxations has up to four, with the time of all and the steps of the longest.", "run_times": ["rough r²SCAN relaxations of a search, in our DFT code, 34 runs (162 to 163 atoms): 74 to 2,388 s each on 4 vCPUs (AMD EPYC, Intel Xeon).", "relaxations with a learned potential, and not DFT, 2 runs (163 atoms): 6 to 7 s each on one shared H100.", "r²SCAN relaxation and single point, in our DFT code, 4 runs (162 to 163 atoms): 210 to 1,336 s each on 8 vCPUs (AMD EPYC, Intel Xeon).", "single points in HSE06, DD-PBE0, HISS, with the search for lower states, in our DFT code, 3 runs (163 atoms): 40 to 130 s each on one H100.", "HSE06 relaxation and single point, in our DFT code, 4 runs (163 atoms): 20 to 80 s each on one H100.", "r²SCAN force constants by finite differences, in our DFT code, 3 runs (162 to 163 atoms): 179 to 504 s each on 8 vCPUs (AMD EPYC).", "the molecule O₂ in each method, in our DFT code (2 atoms): 44 s on one H200.", "rough r²SCAN relaxations of a search, in our DFT code (162 atoms): 49 s on 8 vCPUs (AMD EPYC).", "single points in HSE06, DD-PBE0, HISS, with the search for lower states, in our DFT code (162 atoms): 38 s on one H200.", "HSE06 relaxation and single point, in our DFT code (162 atoms): 18 s on one H200.", "single points in r²SCAN, HSE06, DD-PBE0, HISS, with the search for lower states, in our DFT code (162 atoms): 113 s on one H200.", "single points in HSE06, with the search for lower states, in our DFT code (162 atoms): 34 s on one H200."]}